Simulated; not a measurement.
{"formula": "BaAg2GeSe2S2", "space_group": "C2", "property": "band gap", "method": {"name": "HSE06, without phonons or spin–orbit coupling, but for the values that name the coupling", "program": "dft", "known_error": "In our tests on 80 compounds of Cu or Ag, HSE06 missed the measured gap by 0.35 eV on average, and was usually too narrow."}, "notes": ["Coordinates of k are in the reciprocal axes of the conventional cell."], "structure": {"cell": {"a": 10.664, "b": 6.895, "c": 7.103, "beta": 130.57}, "sites": [["Ag", "4c", 0.1914, 0, 0.6772], ["Ba", "2a", 0, 0.9782, 0], ["Ge", "2b", 0, 0.5046, 0.5], ["Se", "4c", 0.1553, 0.3035, 0.8532], ["S", "4c", 0.1634, 0.6864, 0.4805]], "relaxed_in": "r²SCAN+rVV10", "starting_structure": "a calculated one from the Open Quantum Materials Database"}, "values": {"band_gap_eV": 1.3, "gap_type": "indirect", "valence_top_at": "zone-boundary point k = (1, 0, 0)", "conduction_bottom_at": "Γ", "least_direct_gap_eV": 1.34, "least_direct_gap_at": "zone-boundary point k = (1, 0, 0)", "band_gap_with_spin_orbit_eV": 1.29}, "ground_state": {"method": "r²SCAN+rVV10", "program": "dft", "energy_above_hull_meV_per_atom": 4, "band_gap_eV": 0.74, "magnetic_order": "none"}, "notes_on_the_results": {"notes": ["The gap with spin–orbit coupling is HSE06's, less the 0.01 eV that the coupling takes from the gap in r²SCAN on this structure."]}, "run_times": {"this_property": ["HSE06 single point with band energies (8 atoms, 100 k-points, bands at 3 k-points): 42 s on 16 vCPUs (AMD EPYC).", "r²SCAN single point, 2 runs (8 atoms): 13 s (60 k-points) and 30 s (192 k-points) on 4 vCPUs (AMD EPYC).", "r²SCAN single point with band energies (8 atoms, 5×5×5 k-mesh, bands at 164 k-points): 19 s on 16 vCPUs (AMD EPYC).", "r²SCAN single point with band energies (8 atoms, 5×5×5 k-mesh, bands at 10 k-points): 20 s on 4 vCPUs (AMD EPYC).", "r²SCAN+SOC single point with band energies (8 atoms, 72 k-points, with a search for the band edges over many further k-points): 42 s on 16 vCPUs (AMD EPYC).", "Together these used 32 vCPU-minutes.", "Of these, the runs added for a study of the band edges with spin–orbit coupling (methods run: r²SCAN, r²SCAN+SOC) used 20 vCPU-minutes.", "A calculation may also rest on runs that weren't added for it."]}}